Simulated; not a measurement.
{"formula": "Ba3Mn2Ge4O14", "space_group": "C2", "property": "band gap", "method": {"name": "HSE06, without phonons or spin–orbit coupling", "program": "dft", "known_error": "In our tests on 44 magnetic insulators of 3d metals, HSE06 missed the measured gap, mostly an edge of absorption, by 0.7 eV on average, and was usually too wide."}, "notes": ["Excitations within a partly filled d shell can absorb light far below this gap.", "Coordinates of k are in the reciprocal axes of the conventional cell.", "The remaining notes are on the crystal's structure and ground state.", "r²SCAN+U can choose the wrong magnetic order, or give one to a crystal that really has none."], "caution": "The crystal's structure or ground state is in some doubt; see the notes after the results.", "structure": {"cell": {"a": 15.162, "b": 8.155, "c": 5.404, "beta": 93.54}, "sites": [["Ba", "2a", 0, 0, 0], ["Ba", "4c", 0.2044, 0.6716, 0.9851], ["Mn", "2a", 0, 0.4705, 0], ["Mn", "2b", 0, 0.6573, 0.5], ["Ge", "4c", 0.1267, 0.349, 0.4575], ["Ge", "4c", 0.1667, 0.9653, 0.5107], ["O", "4c", 0.0566, 0.6354, 0.2015], ["O", "4c", 0.059, 0.2946, 0.2004], ["O", "4c", 0.088, 0.8471, 0.6449], ["O", "4c", 0.0942, 0.4916, 0.6705], ["O", "4c", 0.1557, 0.1685, 0.6333], ["O", "4c", 0.1747, 0.9644, 0.1961], ["O", "4c", 0.2294, 0.4084, 0.3301]], "relaxed_in": "r²SCAN+U (U = 1.7 eV on Mn)", "starting_structure": "a guess, made by putting other elements into another crystal's structure, and relaxing or resizing it with learned potentials"}, "values": {"band_gap_eV": 3.22, "gap_type": "direct", "valence_top_at": "zone-boundary point k = (0, 0, 0.5)", "conduction_bottom_at": "zone-boundary point k = (0, 0, 0.5)", "least_direct_gap_eV": 3.22, "sizes_of_the_largest_moments_within_atomic_spheres_μB": {"Mn": 3.34}}, "ground_state": {"method": "r²SCAN+U", "program": "dft", "energy_above_hull_meV_per_atom": 0, "band_gap_eV": 1.78, "magnetic_order": "ferromagnetic", "kind_of_order_is_decided_in_this_method": false}, "notes_on_the_results": {"notes": ["Both edges belong to the majority spin.", "The valence bands are as high at the zone-boundary point k = (1, 0, 0), to within 0.01 eV.", "The remaining notes are on the crystal's structure and ground state.", "The magnetic order is undecided, since the lowest states are too close to rank with confidence.", "The gap depends on the order: in r²SCAN+U and on the same k-points, another state, with opposed spins and no net moment, has a gap that is 0.13 eV wider."]}, "run_times": {"this_property": ["HSE06 single point with band energies (23 atoms, 30 k-points, bands at 5 k-points, spin-polarised): 2.2 min on 16 vCPUs (AMD EPYC)."]}}